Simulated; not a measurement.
{"formula": "Cs2PtSe2", "space_group": "Immm", "property": "spin–orbit splittings at the band edges", "method": {"name": "r²SCAN with spin–orbit coupling", "program": "dft", "known_error": "In our tests on 11 semiconductors with no atom heavier than tellurium, r²SCAN's split-off energies were typically 5% under the measured ones (in Carrier and Wei, arXiv:cond-mat/0403409), while its gaps are usually too narrow, and its spin splittings have had only one test against measurement (Sakano et al., arXiv:1205.3005)."}, "notes": ["The bands, and so the gap, were made self-consistent with spin–orbit coupling, with no atom moved.", "The crystal has an inversion, which with time reversal keeps every level twofold, so no band's spins are split.", "Coordinates of k are in the reciprocal axes of the conventional cell.", "The remaining notes are on the crystal's structure and ground state.", "The gap in r²SCAN+rVV10 is typically 20 to 30% too narrow, by our tests."], "caution": "The crystal's structure or ground state is in some doubt; see the notes after the results.", "values": {"r²SCAN_gap_without_the_coupling_eV": 1.27, "r²SCAN_gap_with_the_coupling_eV": 1.25, "valence_top_at": "Γ", "conduction_bottom_at": "near k = (0.28, 0.53, 0)", "valence_spin_splitting_meV": 0, "valence_spin_splitting_coefficient_α_eV_Å": 0, "conduction_spin_splitting_meV": 0, "conduction_spin_splitting_coefficient_α_eV_Å": 0}, "structure": {"cell": {"a": 3.823, "b": 7.754, "c": 10.629}, "sites": [["Cs", "4i", 0, 0, 0.3043], ["Pt", "2b", 0, 0.5, 0.5], ["Se", "4g", 0, 0.2074, 0]], "relaxed_in": "r²SCAN+rVV10", "starting_structure": "a calculated one, made by putting other elements into a structure from the Materials Project or the Crystallography Open Database and relaxing it with the learned potential PET-OMat"}, "ground_state": {"method": "r²SCAN+rVV10", "program": "dft", "energy_above_hull_meV_per_atom": 0, "magnetic_order": "none"}, "notes_on_the_results": {"notes": ["Without the coupling, neither edge is a threefold level that lies clear of the other bands, so no split-off energy is given.", "The remaining notes are on the crystal's structure and ground state.", "Learned potentials relaxed some other structures of this formula and put them higher, and DFT didn't calculate them, so one may still be lower."]}, "run_times": {"this_property": ["r²SCAN single point, 2 runs (5 atoms): 7 s (72 k-points) and 14 s (288 k-points) on 4 vCPUs (Intel Xeon).", "r²SCAN single point with band energies, 3 runs (5 atoms, 72 k-points): from 5 s (bands at 11 k-points) to 12 s (bands at 78 k-points) on 4 vCPUs, summing to 23 s.", "r²SCAN+SOC single point with band energies (5 atoms, 72 k-points, with a search for the band edges over many further k-points): 7 s on 16 vCPUs (Intel Xeon).", "Together these used 4.8 vCPU-minutes."]}}